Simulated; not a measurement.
{"formula": "BaGa2TeO6", "space_group": "C2/c", "property": "dielectric response", "method": {"name": "r²SCAN perturbation theory, at 0 K", "program": "dft", "known_error": "In our tests against measurements, in r²SCAN, electronic permittivities of main-group and closed-shell compounds were typically 4% too high (65 crystals), and static ones under 20 were 4% off (85, mostly measured at room temperature)."}, "notes": ["The indices and the reflectance, at normal incidence, hold well below the gap and above the vibrations, and the polarisability is by Clausius and Mossotti's relation. A single permittivity is a mean over directions, and the single index and the reflectance follow from the mean electronic permittivity. The principal indices are listed lowest first, and the birefringence is their spread.", "Tensors have x along a and y in the plane of a and b, and a Born tensor is that of the atom at its site's listed position, with a row for each direction of the field. An element's sites are numbered in the structure's order.", "The listed frequencies are harmonic, at Γ and transverse, with each degenerate set given once. Stability away from Γ wasn't calculated.", "The values leave out spin–orbit coupling.", "The remaining notes are on the crystal's structure and ground state.", "The gap in r²SCAN is typically 20 to 30% too narrow, by our tests."], "structure": {"cell": {"a": 10.801, "b": 10.043, "c": 6.039, "beta": 107.36}, "sites": [["Ba", "4e", 0, 0.1554, 0.25], ["Ga", "8f", 0.2222, 0.0924, 0.816], ["Te", "4e", 0, 0.6346, 0.25], ["O", "8f", 0.1098, 0.3542, 0.0951], ["O", "8f", 0.1155, 0.2403, 0.6821], ["O", "8f", 0.1705, 0.0149, 0.0518]], "relaxed_in": "r²SCAN", "starting_structure": "a calculated one from the Alexandria database"}, "values": {"static_permittivity": 9.65, "electronic_permittivity": 3.57, "ionic_permittivity": 6.08, "refractive_index": 1.89, "principal_refractive_indices": [1.848, 1.85, 1.97], "birefringence": 0.122, "reflectance_below_the_gap": 0.095, "electronic_polarisability_Å3_per_formula_unit": 17.2, "static_permittivity_tensor": [[8.96, 0, 1.38], [0, 8.38, 0], [1.38, 0, 11.6]], "electronic_permittivity_tensor": [[3.5, 0, 0.18], [0, 3.42, 0], [0.18, 0, 3.8]], "born_charges_e": [{"site": "Ba", "mean": 2.65, "tensor": [[2.35, 0, -0.31], [0, 2.61, 0], [-0.17, 0, 3.0]]}, {"site": "Ga", "mean": 3.02, "tensor": [[3.15, -0.28, 0.26], [0.1, 2.84, -0.06], [0.4, 0.2, 3.06]]}, {"site": "Te", "mean": 3.84, "tensor": [[3.33, 0, 1.11], [0, 2.99, 0], [0.89, 0, 5.21]]}, {"site": "O1", "mean": -2.22, "tensor": [[-2.12, -0.21, -0.79], [-0.35, -1.61, -0.26], [-0.75, 0.17, -2.94]]}, {"site": "O2", "mean": -1.94, "tensor": [[-2.03, 1.35, -0.16], [0.86, -2.16, -0.02], [-0.17, -0.11, -1.64]]}, {"site": "O3", "mean": -2.1, "tensor": [[-1.84, -0.29, 0.29], [-0.27, -1.88, 0.53], [0.16, 0.53, -2.59]]}], "infrared_active_frequencies_cm-1": [63, 118, 122, 131, 163, 179, 180, 215, 224, 235, 237, 264, 273, 287, 320, 331, 361, 403, 404, 419, 490, 620, 658, 658, 727, 730, 786], "permittivity_that_each_adds": [0.43, 0.06, 0.07, 0.4, 0.14, 0.3, 0.2, 0.01, 0.36, 0.59, 0.13, 0.02, 0.43, 0.1, 0.01, 1.37, 0.06, 0.05, 0.41, 0.08, 0.0, 0.38, 0.22, 0.15, 0.02, 0.06, 0.01], "other_optical_frequencies_cm-1": [32, 60, 86, 102, 106, 107, 136, 137, 159, 160, 188, 210, 239, 247, 261, 283, 295, 315, 354, 386, 405, 409, 437, 466, 629, 636, 658, 662, 783, 783], "highest_polar_longitudinal_frequency_cm-1": 796}, "ground_state": {"method": "r²SCAN", "program": "dft", "energy_above_hull_meV_per_atom": 74, "magnetic_order": "none"}, "notes_on_the_results": {"notes": ["Of the 6.08 that the ions add to the mean permittivity, 1.37 comes from the vibration at 331 cm⁻¹ (kinetic energy 81% O and 14% Ga) and 0.59 from that at 235 cm⁻¹ (47% Ga and 43% O). The lowest vibration that adds 0.1 or more is at 63 cm⁻¹ (41% Ba, 31% Te and 22% O), and adds 0.43. The polar vibrations' mean frequency, weighted by what each adds and taken over inverse squares, is 171 cm⁻¹.", "The lowest optical vibration's kinetic energy is 40% Ga, 31% Ba and 21% O, and the highest one's 96% O.", "The structure's symmetry forbids piezoelectricity."]}, "run_times": {"this_property": ["r²SCAN DFPT Γ-point phonons, permittivity and Born charges with their ground state (20 atoms, 36 k-points, further k-points of its own for the field's response): 30 s on 16 vCPUs (AMD EPYC)."]}}